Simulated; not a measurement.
{"formula": "Y2Pt2Ga", "space_group": "Immm", "property": "relaxed structure and formation energy", "method": {"name": "r²SCAN", "program": "our DFT code", "known_error": "On alloys and other crystals with few anions or none in our tests, it missed measured formation enthalpies by 0.05 eV per atom and volumes by 1.5% on average. Its competing phases and elements may have used any of our builds. Put on one zero, their energies agreed within 0.13 meV per atom in nine of ten, but about one magnetic run in fifty ended in another state."}, "notes": ["A learned potential took the relaxation's first steps, and DFT finished it. No distortion of lower symmetry was looked for, except any that an order of spins or orbitals brings, so the crystal may be unstable against one.", "The values with spin–orbit coupling rest on a further run, with no atom moved. All the others leave it out. In our tests on six compounds, our DFT code and VASP differed by 0.01 eV per atom on average in the coupling's effect on the formation energy.", "The hull is built from a list of measured and predicted phases of these elements, in the same method. Most of those were relaxed by a learned potential and then loosely by DFT, which in a few left the potential's cell as it was.", "In our tests the cohesive energies of 22 transition metals missed by 0.4 eV per atom on average, and a compound carries its elements' errors in proportion.", "The states at the Fermi level are averaged over about 0.1 eV.", "The formation energy is relative to hcp Y (ferromagnetic in r²SCAN, unlike the real metal; the moments lower that metal by about 40 meV per Y atom), fcc Pt and α-Ga.", "Our list of phases has no other structure of this formula, so none was compared."], "values": {"formation_energy_eV_per_atom": -1.185, "energy_above_hull_meV_per_atom": 77, "cohesive_energy_eV_per_atom": 5.67, "band_gap_eV": 0.0, "states_at_fermi_level_per_eV_per_atom": 0.5, "unenhanced_sommerfeld_coefficient_mJ_per_K2_per_mol_of_atoms": 1.17, "density_g_per_cm3": 10.26, "volume_Å3_per_atom": 20.65, "magnetic_order": "none", "formation_energy_with_spin_orbit_eV_per_atom": -1.17, "band_gap_with_spin_orbit_eV": 0.0, "states_at_fermi_level_with_spin_orbit_per_eV_per_atom": 0.55, "dimensions_of_bonding": 3, "is_polar": false, "nearest_neighbours_Å": {"Pt–Ga": 2.62, "Y–Pt": 2.94}, "neighbours": {"Y": "6 Pt (2 at 2.94 and 4 at 3.05 Å), 4 Ga (2 at 3.28 and 2 at 3.35 Å) and 5 Y (1 at 3.36 and 4 at 3.66 Å)", "Pt": "2 Ga at 2.62 Å, 2 Pt at 2.70 and 2.93 Å and 6 Y (2 at 2.94 and 4 at 3.05 Å)", "Ga": "4 Pt at 2.62 Å and 8 Y (4 at 3.28 and 4 at 3.35 Å) [icosahedron]"}, "lowest_mixture_of_other_formulas": [{"formula": "YPtGa", "space_group": "Pnma", "share_of_atoms": 0.6, "formation_energy_eV_per_atom": -1.203, "structure_is_from": "the Materials Project"}, {"formula": "YPt", "space_group": "Pnma", "share_of_atoms": 0.4, "formation_energy_eV_per_atom": -1.351, "structure_is_from": "the Materials Project"}], "energy_above_that_mixture_meV_per_atom": 77}, "structure": {"cell": {"a": 4.331, "b": 5.632, "c": 8.464}, "sites": [["Y", "4i", 0, 0, 0.3016], ["Pt", "4g", 0, 0.2605, 0], ["Ga", "2b", 0, 0.5, 0.5]], "relaxed_in": "r²SCAN", "before_relaxation": {"source": "a calculated one from the Alexandria database", "space_group": "Immm", "cell": {"a": 4.349, "b": 5.666, "c": 8.538}, "sites": [["Y", "4i", 0, 0, 0.3012], ["Pt", "4g", 0, 0.2612, 0], ["Ga", "2b", 0, 0.5, 0.5]]}}, "notes_on_the_results": {"notes": ["The relaxed crystal is itself among the listed phases, one built by analogy with a form of Y₂Ni₂Ga.", "No lower state came from starting with parallel or opposed spins."]}, "run_times": {"relaxation_and_ground_state": ["The learned potential PET-MAD, first guess at the structure, which DFT may not use (5 atoms): 12 s on 4 vCPUs (AMD EPYC).", "Our DFT code, r²SCAN single point, 9 runs: from 4 s (5 atoms, 384 k-points, light settings) to 50 s (10 atoms, 192 k-points, spin-polarised, light settings) on 4 vCPUs, summing to 1.9 min.", "Our DFT code, r²SCAN single point, 2 runs (10 atoms, 192 k-points, spin-polarised, light settings): 6 to 12 s each on 16 vCPUs.", "Our DFT code, r²SCAN relaxation (5 atoms, 432 k-points, 6 steps): 22 s on 4 vCPUs (Intel Xeon).", "Our DFT code, r²SCAN relaxation (5 atoms, 864 k-points, 4 steps): 14 s on 16 vCPUs (Intel Xeon).", "Our DFT code, r²SCAN single point with band energies (5 atoms, 576 k-points, bands at 348 k-points): 10 s on 4 vCPUs (AMD EPYC).", "Our DFT code, r²SCAN single point with density of states (5 atoms, 256 k-points, 2,048-point k-mesh for the density of states): 21 s on 4 vCPUs (Intel Xeon).", "Our DFT code, r²SCAN+SOC single point with density of states (5 atoms, 256 k-points, 2,048-point k-mesh for the density of states): 28 s on 16 vCPUs (Intel Xeon).", "Together these used 28 vCPU-minutes."]}}